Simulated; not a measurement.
{"formula": "CaVMoO6", "space_group": "Cc", "property": "orbital make-up of the electronic states", "method": {"name": "r²SCAN+U (U = 1 eV on V and 2.7 eV on Mo), with Löwdin's projections of the states", "program": "our DFT code", "known_error": "In our tests on eleven compounds of Cr to Ni, VASP's U, which acts on other orbitals than our DFT code's, gave the d states 1 to 9 points more of the valence edge, in one made the lowest empty state another band's, and moved the d states' centre up by up to 0.4 eV and the anion's p down by up to 0.6 in the five where those were compared, while another choice of orbitals often changes a share by 10 to 60% of itself."}, "notes": ["Our DFT code projects the states on free atoms' orbitals, made orthogonal by Löwdin's method, and our own script averages over energy, so counts and shares are approximate.", "A shell's centre is the mean energy of the middle 80% of its filled states, over all its element's atoms, and its marks are the means around their 10% and 90% points. Its count includes its share of the bonds, so a formally empty shell has one too.", "What a shell has below the lowest energy that is counted, as in the 2s bands of N, O and F, is left out, so its count can be short.", "Energies are from the valence-band top, and states are counted down to −12 eV. A shell may have gaps between its marks, so its centre is a mean and needn't be a level. Weight in a distant band can pull a mark far out, and the centre too.", "The U lowers the filled states of the shell that it acts on and raises the empty ones, so these figures depend on its size.", "The shares of the highest filled and the lowest empty state are means over any states that are degenerate with them. Those within 0.3 eV can differ, since a flatter band nearby can outweigh that state.", "The rest of the states lies in shells that aren't named, such as most elements' outer s, or in no orbital, as between the atoms. Most metals' empty p shells aren't projected on, so their neighbours' counts and shares take in part of that weight.", "The empty d shell of Ca is projected on for the shares, and not for the counts.", "The d shell of Ca is wide enough to take in part of the neighbours' states, so its weight in the filled states can be too high.", "The remaining notes are on the crystal's structure and ground state.", "r²SCAN+U can choose the wrong magnetic order, or give one to a crystal that really has none.", "A U can give moments to a compound with one d electron that really has none, as it does the metal SrVO₃, and VO₂, whose ions really pair.", "With a U, an order of the d orbitals can distort a crystal far more than it really does."], "caution": "The crystal's structure or ground state is in some doubt; see the notes after the results.", "structure": {"cell": {"a": 5.178, "b": 8.673, "c": 10.041, "beta": 91.82}, "sites": [["Ca", "4a", 0, 0.0003, 0], ["V", "4a", 0.0019, 0.329, 0.7787], ["Mo", "4a", 0.0148, 0.3305, 0.2357], ["O", "4a", 0.1198, 0.4881, 0.3655], ["O", "4a", 0.1818, 0.1897, 0.8616], ["O", "4a", 0.1871, 0.1842, 0.3637], ["O", "4a", 0.3123, 0.3148, 0.1465], ["O", "4a", 0.3205, 0.3223, 0.657], ["O", "4a", 0.3666, 0.0025, 0.6521]], "relaxed_in": "r²SCAN+U (U = 1 eV on V and 2.7 eV on Mo)", "starting_structure": "a calculated one from the Alexandria database"}, "values": {"filled_shells": {"V 3d": {"electrons_per_atom": 2.9, "centre_eV": -3.69, "lower_mark_eV": -6.2, "upper_mark_eV": -0.1}, "Mo 4d": {"electrons_per_atom": 3.3, "centre_eV": -5.91, "lower_mark_eV": -6.6, "upper_mark_eV": -3.7}, "O 2p": {"electrons_per_atom": 4.9, "centre_eV": -3.92, "lower_mark_eV": -6.2, "upper_mark_eV": -2.2}}, "shares_within_0.3_eV_of_the_valence_band_top_percent": {"V 3d": 65, "O 2p": 29, "Mo 4d": 4, "Ca 3d": 1, "the rest": 2}, "shares_within_0.3_eV_of_the_conduction_band_bottom_percent": {"V 3d": 38, "Mo 4d": 37, "O 2p": 21, "Ca 3d": 1, "the rest": 3}, "shares_of_the_highest_filled_state_percent": {"V 3d": 65, "O 2p": 31, "Mo 4d": 2, "Ca 3d": 1, "the rest": 2}, "shares_of_the_lowest_empty_state_percent": {"V 3d": 44, "Mo 4d": 33, "O 2p": 19, "Ca 3d": 1, "the rest": 3}, "other_spins_edge_below_the_valence_band_top_eV": 1.93, "other_spins_edge_above_the_conduction_band_bottom_eV": 0.22, "top_and_bottom_have_opposite_spins": false}, "ground_state": {"method": "r²SCAN+U", "program": "our DFT code", "energy_above_hull_meV_per_atom": 93, "magnetic_order": "ferromagnetic", "kind_of_order_is_decided_in_this_method": false}, "notes_on_the_results": {"notes": ["The remaining notes are on the crystal's structure and ground state.", "The crystal's relaxation began in space group P-31c with 18 atoms in the primitive cell, and didn't keep that symmetry.", "The magnetic order is undecided, since the lowest states are too close to rank with confidence.", "The electrons with a U may settle in several states, and this is the lowest that a search found in this cell."]}, "run_times": {"this_property": ["Our DFT code, r²SCAN+U single point with density of states, 2 runs (18 atoms, 108 k-points, 1,014-point k-mesh for the density of states, spin-polarised): 2.3 to 2.5 min each on 16 vCPUs (AMD EPYC).", "Of these, the runs added for the analysis of the shells (methods run: r²SCAN+U) used 39 vCPU-minutes.", "Of these, the runs added for the analysis of the band edges (methods run: r²SCAN+U) used 37 vCPU-minutes.", "A calculation may also rest on runs that weren't added for it."]}}